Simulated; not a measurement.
{"formula": "BaIn2ZrF8", "space_group": "P2/m", "property": "spin–orbit splittings at the band edges", "method": {"name": "r²SCAN with spin–orbit coupling", "program": "dft", "known_error": "In our tests on 11 semiconductors with no atom heavier than tellurium, r²SCAN's split-off energies were typically 5% under the measured ones (in Carrier and Wei, arXiv:cond-mat/0403409), while its gaps are usually too narrow, and its spin splittings have had only one test against measurement (Sakano et al., arXiv:1205.3005)."}, "notes": ["The bands, and so the gap, were made self-consistent with spin–orbit coupling, with no atom moved.", "The crystal has an inversion, which with time reversal keeps every level twofold, so no band's spins are split.", "Coordinates of k are in the reciprocal axes of the conventional cell.", "The remaining notes are on the crystal's structure and ground state.", "The gap of a halide in r²SCAN is typically 25 to 35% too narrow, by our tests."], "values": {"r²SCAN_gap_without_the_coupling_eV": 2.44, "r²SCAN_gap_with_the_coupling_eV": 2.43, "valence_top_at": "zone-boundary point k = (0.5, 0, −0.5)", "conduction_bottom_at": "zone-boundary point k = (0.5, 0, 0)", "valence_spin_splitting_meV": 0, "valence_spin_splitting_coefficient_α_eV_Å": 0, "conduction_spin_splitting_meV": 0, "conduction_spin_splitting_coefficient_α_eV_Å": 0}, "structure": {"cell": {"a": 4.401, "b": 7.918, "c": 6.483, "beta": 93.52}, "sites": [["Ba", "1a", 0, 0, 0], ["In", "2l", 0.5, 0.2493, 0.5], ["Zr", "1b", 0, 0.5, 0], ["F", "2m", 0.4981, 0, 0.2471], ["F", "2n", 0.389, 0.5, 0.1775], ["F", "4o", 0.101, 0.3014, 0.8141]], "relaxed_in": "r²SCAN", "starting_structure": "a calculated one from the Alexandria database"}, "ground_state": {"method": "r²SCAN", "program": "dft", "energy_above_hull_meV_per_atom": 141, "magnetic_order": "none"}, "notes_on_the_results": {"notes": ["Without the coupling, neither edge is a threefold level that lies clear of the other bands, so no split-off energy is given."]}, "run_times": {"this_property": ["r²SCAN+SOC single point with band energies (12 atoms, 40 k-points, with a search for the band edges over many further k-points): 12 s on 16 vCPUs (AMD EPYC)."]}}